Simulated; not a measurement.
{"material": "amorphous SiO₂/largely crystalline HfO₂ with an oxide layer of 75% Ge and 25% Ce", "family": "dipole layers between amorphous silica and largely crystalline hafnia", "design": {"dopant": "Ge", "codopant": "Ce", "share": 25}, "added_cations_1e14_per_cm2": {"Ce": 1.81, "Ge": 5.44}, "method": "Learned potentials made this structure. NEP89 quenched the two films, and PET-MAD relaxed them, and then, with every mass set to 25 u, melted the middle of the stack at 5000 K, held it at 3200 K for 4.5 ps, cooled it to 1400 K in 9 ps and then to 100 K, and relaxed it. r²SCAN at 500 eV (PAW, Γ point, dipole correction) then relaxed it for up to 12 steps, towards 0.12 eV/Å. Atoms tagged 0 stayed where the potentials put them, and those tagged 2 moved as one body. The undoped stacks' and crystalline oxides' values were calculated beforehand in the DFT code, with the same PAW files. A threshold shift is the vacuum step of a blank, which is the same stack with a layer of HfO₂, less this stack's.", "check_against_measurements": "This method missed its check: for six elements, differences between mean shifts were 0.32 V off, where 0.25 was allowed and predicting no change gives 0.44. That supports a large change's direction, and not its size. The other quantities are unchecked. No measured shift was compared for Ce. No measured shift was compared for Ge.", "limits": "There is no silicon channel, gate metal or fixed charge, and the layer was put at the interface by hand. The potentials have no explicit long-range electrostatics. PET-MAD's energies favour large dipoles more than r²SCAN's do, so it probably exaggerates differences between layers. The slab's free faces can set its gap. The melt's height is fixed by an assumed volume for each oxide, which the added thickness mostly repeats.", "note": "This is one small glass. Its step scatters from glass to glass by 0.6 to 1.2 V, depending on the layer, so only the mean of many is a prediction. A state's shares are as the DFT code divides it among the atoms, and another division would give other shares.", "zero_of_the_shifts": "The blank only adds HfO₂ to HfO₂, which should shift nothing, yet its vacuum step lies 0.26 ± 0.05 V from that of the stack with no layer, for an unknown cause. So the zero of these shifts is unsure by about that much, and those from the blank were mostly more negative than the measured ones.", "threshold_shift_of_all_cells_V": {"mean": -0.281, "standard_error": 0.07, "cells": 121, "mean_from_the_stack_with_no_layer": -0.006}, "r2SCAN": {"vacuum_step_hafnia_less_silica_eV": -1.84, "slab_gap_eV": 1.219, "highest_filled_state_shares": {"O": 0.95, "Si": 0.0, "Hf": 0.02, "Ce": 0.01, "Ge": 0.01}, "lowest_empty_state_shares": {"O": 0.04, "Si": 0.0, "Hf": 0.0, "Ce": 0.96, "Ge": 0.0}, "threshold_shift_V": -0.001, "largest_force_left_eV_per_angstrom": 0.106, "dopants": {"Ce": {"effective_coordination_number": 5.13, "oxygen_bond_angstrom": 2.274, "share_of_its_oxygens_on_Si": 0.23, "share_of_its_oxygens_on_Hf": 0.69}, "Ge": {"effective_coordination_number": 4.28, "oxygen_bond_angstrom": 1.785, "share_of_its_oxygens_on_Si": 0.22, "share_of_its_oxygens_on_Hf": 0.65}}, "Si_O_Si_bridges": 43, "oxygens_on_one_Si": 10, "O_O_bonds": 0}, "structure_from_the_learned_potentials": {"cell_angstrom": [10.5, 10.5, 30.0], "elements": "O Si O Si O O Si Si O Si O Si O O O O Si O O O O Si Si O O O Si O O O O O Si O O O O Si O O O O Si O O Si Si Si O O O Si O O Si O O O O O O Si Si O O O O O Si Si Si Si O Hf O O Hf O O O Hf Hf O O O Hf O Hf O Hf O O Hf O O O O Hf O O O O O Hf Hf O O Hf Hf O O Hf Hf O Hf O O Hf O O O O O O O O Hf O Hf O Hf O O O O O O Hf O O O Hf Hf Hf O Ce Ge O O O O O Ge O O O O Ge O O O Ce Ge O O O Ge Ge", "tags": "001110000111110001010111100110010101011101101011111100110110000000000011112222222112121111212222121111112121222222222121111222211122121211112111111111111111111111111111", "positions_angstrom": [[10.264, 2.8, 5.745], [2.263, 7.018, 7.289], [4.412, 4.973, 13.104], [7.279, 0.291, 12.334], [4.25, 8.73, 10.322], [3.798, 2.827, 8.534], [10.419, 5.594, 7.784], [8.931, 3.667, 6.253], [3.517, 6.931, 6.286], [5.329, 6.106, 13.802], [4.411, 0.988, 10.386], [4.534, 2.578, 9.974], [6.133, 2.95, 9.889], [4.413, 7.448, 14.083], [2.628, 7.058, 8.869], [5.298, 7.05, 8.11], [6.586, 6.3, 8.702], [8.862, 0.042, 12.305], [7.691, 7.498, 8.767], [8.664, 6.613, 10.991], [1.378, 5.684, 7.106], [10.419, 0.407, 12.619], [4.461, 8.509, 15.326], [8.842, 2.535, 10.133], [0.703, 0.207, 11.222], [4.754, 1.205, 6.592], [3.985, 2.627, 6.93], [6.424, 9.943, 11.22], [0.392, 9.867, 13.757], [5.816, 10.239, 8.563], [1.142, 0.468, 6.375], [5.844, 5.453, 15.198], [9.658, 3.0, 8.815], [5.544, 6.192, 18.081], [2.437, 2.69, 6.381], [1.856, 4.352, 12.648], [10.167, 6.987, 8.561], [7.308, 5.843, 11.482], [3.763, 3.57, 10.995], [8.575, 9.69, 15.781], [7.506, 3.908, 5.467], [1.687, 8.346, 10.855], [5.205, 10.067, 10.126], [3.308, 9.922, 7.685], [7.674, 4.291, 11.686], [5.055, 7.336, 6.522], [0.66, 9.445, 10.251], [9.052, 7.484, 9.657], [6.272, 5.868, 10.221], [7.042, 1.85, 12.019], [9.636, 8.874, 10.183], [3.282, 4.789, 11.965], [1.452, 8.335, 6.781], [1.031, 9.946, 8.781], [3.028, 7.604, 10.336], [6.484, 0.477, 16.461], [5.306, 8.948, 6.299], [3.229, 6.248, 11.217], [6.591, 6.446, 12.802], [5.923, 6.235, 5.657], [10.247, 4.506, 8.967], [1.723, 9.815, 7.36], [6.281, 4.722, 6.228], [6.855, 5.044, 7.718], [4.933, 3.802, 6.3], [8.547, 2.899, 7.636], [9.44, 5.187, 6.563], [0.447, 2.175, 8.23], [0.943, 2.064, 6.66], [4.836, 10.209, 7.257], [7.594, 0.361, 15.264], [7.43, 2.912, 10.887], [7.76, 5.45, 20.72], [9.67, 6.423, 20.443], [0.683, 6.394, 24.47], [0.678, 8.836, 24.531], [9.433, 2.448, 24.108], [2.429, 6.444, 22.511], [4.179, 6.393, 24.468], [2.43, 1.196, 22.527], [2.429, 7.69, 24.1], [5.741, 2.449, 20.677], [2.059, 1.938, 18.303], [9.429, 9.168, 22.718], [5.999, 4.084, 19.55], [5.932, 2.448, 24.109], [0.548, 2.402, 20.259], [9.429, 1.083, 20.4], [9.758, 4.914, 19.085], [2.438, 6.291, 20.339], [5.927, 6.448, 22.51], [6.81, 3.256, 17.225], [0.682, 5.031, 22.993], [2.43, 3.914, 22.711], [7.681, 8.836, 24.533], [0.68, 3.593, 24.527], [2.453, 4.765, 19.087], [9.43, 7.692, 24.101], [5.266, 9.272, 18.224], [4.174, 5.349, 20.975], [0.717, 5.235, 20.964], [9.588, 3.002, 17.546], [4.242, 10.406, 20.92], [10.497, 8.849, 15.415], [4.18, 10.283, 23.009], [0.76, 10.422, 20.808], [9.433, 6.444, 22.514], [7.976, 3.975, 18.773], [7.681, 10.284, 23.011], [5.932, 3.919, 22.714], [7.682, 1.151, 24.486], [2.431, 2.446, 24.109], [0.68, 10.283, 23.01], [9.434, 3.914, 22.709], [7.684, 5.03, 22.99], [0.684, 1.149, 24.486], [4.178, 8.834, 24.529], [0.948, 3.634, 18.713], [4.182, 1.148, 24.484], [3.786, 9.958, 15.234], [4.139, 7.679, 19.971], [2.142, 7.301, 18.364], [3.243, 5.191, 16.386], [5.931, 9.172, 22.721], [7.684, 3.593, 24.524], [5.931, 1.2, 22.527], [5.93, 7.69, 24.1], [3.849, 2.507, 20.581], [5.924, 9.64, 20.119], [0.712, 5.39, 17.105], [4.18, 5.03, 22.992], [2.429, 9.169, 22.718], [8.03, 2.542, 20.177], [9.431, 1.195, 22.528], [6.921, 7.9, 19.782], [7.678, 6.396, 24.464], [5.896, 1.162, 19.094], [2.456, 1.108, 20.218], [0.454, 1.175, 15.925], [7.598, 10.458, 20.927], [4.18, 3.591, 24.525], [5.818, 6.153, 20.125], [0.559, 9.114, 18.989], [5.078, 4.694, 16.818], [0.926, 9.399, 17.019], [2.54, 1.006, 16.231], [5.871, 1.771, 17.413], [1.352, 7.331, 15.337], [0.769, 7.714, 20.502], [6.046, 8.39, 15.729], [9.219, 7.294, 15.976], [8.343, 1.804, 15.121], [2.148, 6.518, 16.638], [2.608, 9.871, 18.892], [0.168, 1.971, 12.946], [3.681, 7.835, 16.656], [9.613, 7.494, 18.573], [1.215, 3.13, 13.747], [4.406, 2.546, 16.881], [6.816, 0.021, 13.869], [2.522, 2.347, 14.596], [7.248, 8.013, 17.301], [9.659, 6.181, 17.271], [0.017, 3.754, 14.918], [7.977, 5.67, 17.466], [9.481, 10.318, 18.909], [3.658, 8.468, 18.405], [9.785, 2.45, 15.872]]}, "structure_after_r2SCAN": {"cell_angstrom": [10.5, 10.5, 30.0], "elements": "O Si O Si O O Si Si O Si O Si O O O O Si O O O O Si Si O O O Si O O O O O Si O O O O Si O O O O Si O O Si Si Si O O O Si O O Si O O O O O O Si Si O O O O O Si Si Si Si O Hf O O Hf O O O Hf Hf O O O Hf O Hf O Hf O O Hf O O O O Hf O O O O O Hf Hf O O Hf Hf O O Hf Hf O Hf O O Hf O O O O O O O O Hf O Hf O Hf O O O O O O Hf O O O Hf Hf Hf O Ce Ge O O O O O Ge O O O O Ge O O O Ce Ge O O O Ge Ge", "tags": "001110000111110001010111100110010101011101101011111100110110000000000011112222222112121111212222121111112121222222222121111222211122121211112111111111111111111111111111", "positions_angstrom": [[10.264, 2.8, 5.745], [2.263, 7.018, 7.289], [4.49, 5.032, 13.085], [7.336, 0.331, 12.283], [4.264, 8.781, 10.305], [3.798, 2.827, 8.534], [10.419, 5.594, 7.784], [8.931, 3.667, 6.253], [3.517, 6.931, 6.286], [5.42, 6.174, 13.746], [4.456, 1.025, 10.399], [4.569, 2.606, 9.958], [6.165, 2.977, 9.848], [4.523, 7.532, 13.986], [2.628, 7.058, 8.869], [5.298, 7.05, 8.11], [6.586, 6.3, 8.702], [8.932, 0.146, 12.246], [7.691, 7.498, 8.767], [8.713, 6.604, 10.962], [1.378, 5.684, 7.106], [10.482, 0.542, 12.541], [4.605, 8.646, 15.17], [8.852, 2.531, 10.134], [0.763, 0.259, 11.168], [4.754, 1.205, 6.592], [3.985, 2.627, 6.93], [6.474, 9.96, 11.196], [0.502, 10.064, 13.715], [5.816, 10.239, 8.563], [1.142, 0.468, 6.375], [5.977, 5.566, 15.147], [9.658, 3.0, 8.815], [5.682, 6.4, 17.944], [2.437, 2.69, 6.381], [1.912, 4.497, 12.549], [10.167, 6.987, 8.561], [7.361, 5.85, 11.455], [3.84, 3.622, 10.985], [8.738, 9.751, 15.687], [7.506, 3.908, 5.467], [1.709, 8.367, 10.856], [5.233, 10.101, 10.124], [3.308, 9.922, 7.685], [7.699, 4.299, 11.681], [5.055, 7.336, 6.522], [0.677, 9.458, 10.25], [9.062, 7.501, 9.642], [6.296, 5.867, 10.222], [7.031, 1.878, 11.996], [9.655, 8.881, 10.197], [3.376, 4.868, 11.92], [1.452, 8.335, 6.781], [1.031, 9.946, 8.781], [3.057, 7.65, 10.311], [6.701, 0.583, 16.4], [5.306, 8.948, 6.299], [3.349, 6.322, 11.191], [6.684, 6.503, 12.766], [5.923, 6.235, 5.657], [10.247, 4.506, 8.967], [1.723, 9.815, 7.36], [6.281, 4.722, 6.228], [6.855, 5.044, 7.718], [4.933, 3.802, 6.3], [8.547, 2.899, 7.636], [9.44, 5.187, 6.563], [0.447, 2.175, 8.23], [0.943, 2.064, 6.66], [4.836, 10.209, 7.257], [7.764, 0.428, 15.172], [7.441, 2.932, 10.867], [7.955, 5.623, 20.576], [9.86, 6.618, 20.295], [0.884, 6.592, 24.314], [0.879, 9.034, 24.375], [9.634, 2.646, 23.952], [2.63, 6.642, 22.355], [4.38, 6.591, 24.312], [2.631, 1.394, 22.371], [2.63, 7.888, 23.944], [5.934, 2.652, 20.542], [2.295, 2.135, 18.165], [9.63, 9.366, 22.562], [6.172, 4.271, 19.369], [6.133, 2.646, 23.953], [0.733, 2.596, 20.094], [9.625, 1.272, 20.245], [9.953, 5.118, 18.915], [2.633, 6.468, 20.19], [6.128, 6.646, 22.354], [7.008, 3.396, 17.095], [0.883, 5.229, 22.837], [2.631, 4.112, 22.556], [7.882, 9.034, 24.377], [0.881, 3.791, 24.371], [2.664, 4.93, 18.957], [9.631, 7.89, 23.945], [5.455, 9.437, 18.078], [4.373, 5.537, 20.822], [0.901, 5.426, 20.803], [9.722, 3.176, 17.433], [4.43, 10.583, 20.758], [10.654, 8.893, 15.265], [4.381, 10.481, 22.853], [0.963, 10.615, 20.651], [9.634, 6.642, 22.358], [8.174, 4.125, 18.642], [7.882, 10.482, 22.855], [6.133, 4.117, 22.558], [7.882, 1.349, 24.33], [2.632, 2.644, 23.953], [0.881, 10.481, 22.854], [9.635, 4.112, 22.554], [7.884, 5.228, 22.834], [0.884, 1.347, 24.33], [4.379, 9.032, 24.373], [1.165, 3.809, 18.554], [4.382, 1.346, 24.328], [3.961, 10.1, 15.044], [4.328, 7.871, 19.835], [2.326, 7.462, 18.227], [3.423, 5.33, 16.271], [6.132, 9.37, 22.566], [7.885, 3.791, 24.368], [6.132, 1.398, 22.371], [6.13, 7.888, 23.944], [4.046, 2.683, 20.455], [6.116, 9.823, 19.972], [0.902, 5.53, 16.964], [4.381, 5.228, 22.836], [2.63, 9.367, 22.562], [8.208, 2.725, 20.069], [9.632, 1.393, 22.372], [7.12, 8.077, 19.615], [7.879, 6.594, 24.308], [6.089, 1.342, 18.967], [2.662, 1.291, 20.06], [0.639, 1.424, 15.911], [7.806, 10.626, 20.77], [4.38, 3.789, 24.369], [6.016, 6.33, 19.978], [0.745, 9.296, 18.821], [5.229, 4.815, 16.768], [1.056, 9.53, 16.837], [2.705, 1.156, 16.063], [6.073, 1.913, 17.278], [1.56, 7.444, 15.173], [0.947, 7.91, 20.355], [6.189, 8.531, 15.577], [9.377, 7.351, 15.843], [8.507, 1.869, 14.992], [2.33, 6.66, 16.508], [2.793, 10.053, 18.7], [0.226, 2.114, 12.822], [3.837, 8.013, 16.516], [9.806, 7.672, 18.416], [1.278, 3.267, 13.618], [4.598, 2.651, 16.724], [6.929, 0.053, 13.83], [2.613, 2.481, 14.424], [7.389, 8.095, 17.139], [9.835, 6.298, 17.184], [0.091, 3.904, 14.785], [8.116, 5.848, 17.4], [9.691, 10.52, 18.751], [3.847, 8.637, 18.256], [9.89, 2.611, 15.762]]}, "run_times": ["melt and quench of 2 cells with the learned potential PET-MAD, 64 runs (168 atoms): 2,099 to 6,248 s each on 4 vCPUs (AMD EPYC, Intel Xeon).", "r²SCAN relaxation, 127 runs (168 atoms): 336 to 10,335 s each on 16 vCPUs (AMD EPYC, Intel Xeon).", "HSE06 single point, 4 runs (168 atoms): 605 to 1,280 s each on 16 vCPUs (AMD EPYC, Intel Xeon)."]}